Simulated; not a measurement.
{"formula": "BaSrGa2Si2", "space_group": "P-3m1", "property": "relaxed structure and formation energy", "method": {"name": "r²SCAN", "program": "dft", "known_error": "On alloys and other crystals with few anions or none in our tests, it missed measured formation enthalpies by 0.05 eV per atom and volumes by 1.5% on average. Its competing phases and elements may have used one too. Put on one zero, their energies agreed within 0.13 meV per atom in nine of ten, but about one magnetic run in fifty ended in another state."}, "notes": ["A learned potential took the relaxation's first steps, and DFT finished it. No distortion of lower symmetry was looked for, except any that an order of spins or orbitals brings, so the crystal may be unstable against one.", "The hull is built from a list of measured and predicted phases of these elements, in the same method. Most of those were relaxed by a learned potential and then loosely by DFT, which in a few left the potential's cell as it was.", "The states at the Fermi level are averaged over about 0.1 eV."], "values": {"formation_energy_eV_per_atom": -0.555, "energy_above_hull_meV_per_atom": 2, "cohesive_energy_eV_per_atom": 3.7, "band_gap_eV": 0.0, "states_at_fermi_level_per_eV_per_atom": 0.37, "unenhanced_sommerfeld_coefficient_mJ_per_K2_per_mol_of_atoms": 0.87, "density_g_per_cm3": 4.6, "volume_Å3_per_atom": 25.28, "magnetic_order": "none", "dimensions_of_bonding": 3, "is_polar": false, "nearest_neighbours_Å": {"Ga–Si": 2.43, "Sr–Si": 3.36, "Ba–Ga": 3.5}, "neighbours": {"Ba": "6 Ga at 3.50 Å, 6 Si at 3.59 Å and 6 Ba at 4.20 Å", "Sr": "6 Si at 3.36 Å and 6 Ga at 3.44 Å", "Ga": "3 Si at 2.43 Å, 3 Sr at 3.44 Å and 3 Ba at 3.50 Å", "Si": "3 Ga at 2.43 Å, 3 Sr at 3.36 Å and 3 Ba at 3.59 Å"}, "lowest_mixture_of_other_formulas": [{"formula": "Sr2Ga3Si", "space_group": "Fmmm", "share_of_atoms": 0.5, "formation_energy_eV_per_atom": -0.607, "structure_is_from": "OQMD"}, {"formula": "BaSi2", "space_group": "Pnma", "share_of_atoms": 0.25, "formation_energy_eV_per_atom": -0.456, "structure_is_from": "the Materials Project"}, {"formula": "BaGaSi", "space_group": "P-6m2", "share_of_atoms": 0.25, "formation_energy_eV_per_atom": -0.555, "structure_is_from": "the Materials Project"}], "energy_above_that_mixture_meV_per_atom": 2}, "structure": {"cell": {"a": 4.197, "c": 9.944}, "sites": [["Ba", "1a", 0, 0, 0], ["Sr", "1b", 0, 0, 0.5], ["Ga", "2d", "1/3", "2/3", 0.2546], ["Si", "2d", "1/3", "2/3", 0.7343]], "relaxed_in": "r²SCAN", "before_relaxation": {"source": "a calculated one from the Alexandria database", "space_group": "P-3m1", "cell": {"a": 4.233, "c": 9.918}, "sites": [["Ba", "1a", 0, 0, 0], ["Sr", "1b", 0, 0, 0.5], ["Ga", "2d", "1/3", "2/3", 0.2546], ["Si", "2d", "1/3", "2/3", 0.733]]}}, "notes_on_the_results": {"notes": ["The formation energy is relative to bcc Ba, fcc Sr (ferromagnetic in r²SCAN, unlike the real metal; the moments lower that metal by about 8 meV per Sr atom), α-Ga and diamond Si.", "Another structure of this formula, one from OQMD in space group P6_3/mmc, lies 1 meV per atom above the crystal, which counts as a tie, and has nearly the same volume.", "No moments survive from a start with parallel spins."]}, "run_times": {"relaxation_and_ground_state": ["The learned potential PET-MAD, first guess at the structure, which DFT may not use (6 atoms): 11 s on 4 vCPUs (Intel Xeon).", "r²SCAN single point, 4 runs (6 atoms): from 8 s (72 k-points, spin-polarised) to 12 s (576 k-points) on 4 vCPUs (AMD EPYC), summing to 40 s.", "r²SCAN relaxation (6 atoms, 243 k-points, 7 steps): 23 s on 4 vCPUs (AMD EPYC).", "r²SCAN single point with band energies (6 atoms, 400 k-points, bands at 192 k-points): 16 s on 4 vCPUs (AMD EPYC).", "Together these used 6.0 vCPU-minutes."]}}